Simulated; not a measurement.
{"formula": "C28H32CdO9", "space_group": "C2", "property": "refractive index and optical absorption", "method": {"name": "r²SCAN+rVV10 by independent particles, moved to HSE06's gap, without excitons, local fields, phonons or spin–orbit coupling", "program": "dft", "known_error": "In our tests on three crystals of molecules or rare-gas atoms the refractive index was 6 to 9% too high, partly because their relaxed cells are denser than the measured ones."}, "notes": ["Local fields, which are strong in a molecule or a molecular ion, would lower the index most along its bonds, and can halve the birefringence, though they hardly changed a carbonate's.", "The onsets rest on HSE06's gap, which is too narrow in such crystals, and leave out excitons, which lower a real edge and so take back much of that error, or reverse it. In our two tests, that gap lay 0.3 and 0.4 eV above the measured edge of absorption.", "Coordinates of k are in the reciprocal axes of the conventional cell.", "The remaining notes are on the crystal's structure and ground state.", "In a crystal of molecules, the gap in r²SCAN+rVV10 was typically 35 to 45% narrower than by G₀W₀ in our tests."], "caution": "The crystal's structure or ground state is in some doubt; see the notes after the results.", "values": {"refractive_index_at_long_wavelengths": 1.77, "electronic_permittivity": 3.14, "refractive_index_at_589_nm": 1.83, "refractive_index_at_589_nm_by_polarisation": {"perpendicular to the ab plane": 1.65, "along b": 1.79, "along a": 2.03}, "birefringence_at_long_wavelengths": 0.317, "birefringence_at_589_nm": 0.387, "abbe_number": 16, "onset_of_direct_absorption_at_1_per_μm_eV": 3.75, "onset_above_band_gap_eV": 0.01, "onset_of_direct_absorption_at_10_per_μm_eV": 4.02, "direct_absorption_at_589_nm_per_μm": 0, "efficiency_of_an_ideal_solar_cell_0.5_μm_thick_by_direct_absorption_percent": 0.4}, "structure": {"cell": {"a": 29.626, "b": 5.624, "c": 7.594, "beta": 94.71}, "sites": [["Cd", "2a", 0, -0.023, 0], ["H", "4c", 0.0195, 0.9108, 0.4385], ["H", "4c", 0.0316, 0.7087, 0.7273], ["H", "4c", 0.0401, 0.3502, 0.5498], ["H", "4c", 0.0473, 0.5716, 0.9084], ["H", "4c", 0.064, 0.6048, 0.3067], ["H", "4c", 0.0926, 0.4905, 0.6121], ["H", "4c", 0.0909, 0.1863, 0.5519], ["H", "4c", 0.1066, 0.1409, 0.8703], ["H", "4c", 0.1155, 0.7945, 0.1545], ["H", "4c", 0.152, 0.3176, 0.8009], ["H", "4c", 0.1538, 0.1354, 0.4112], ["H", "4c", 0.1591, 0.1561, 0.0021], ["H", "4c", 0.1867, 0.5895, 0.6246], ["H", "4c", 0.1949, 0.8617, 0.0909], ["H", "4c", 0.2263, 0.2449, 0.8851], ["H", "4c", 0.2336, 0.0032, 0.423], ["C", "4c", 0.056, 0.2622, 0.2016], ["C", "4c", 0.0757, 0.3599, 0.5231], ["C", "4c", 0.0804, 0.4323, 0.3323], ["C", "4c", 0.1292, 0.4609, 0.2892], ["C", "4c", 0.1414, 0.6646, 0.1953], ["C", "4c", 0.1431, 0.1535, 0.8672], ["C", "4c", 0.1621, 0.2949, 0.3398], ["C", "4c", 0.1854, 0.7024, 0.1585], ["C", "4c", 0.2015, 0.9228, 0.7568], ["C", "4c", 0.2134, 0.7112, 0.6711], ["C", "4c", 0.2076, 0.3289, 0.3025], ["C", "4c", 0.2198, 0.5385, 0.2122], ["C", "4c", 0.2344, 0.0827, 0.8174], ["C", "4c", 0.2424, 0.1652, 0.3566], ["O", "2b", 0, 0.8042, 0.5], ["O", "4c", 0.0416, 0.0646, 0.2564], ["O", "4c", 0.0497, 0.3176, 0.0405], ["O", "4c", 0.0424, 0.7277, 0.8515], ["O", "4c", 0.1565, 0.9495, 0.7731]], "relaxed_in": "r²SCAN+rVV10", "starting_structure": "a measured one from the Crystallography Open Database"}, "ground_state": {"method": "r²SCAN+rVV10", "program": "dft", "energy_above_hull_meV_per_atom": 137, "magnetic_order": "none"}, "notes_on_the_results": {"notes": ["Every transition is moved up by 0.71 eV, which makes the least direct gap 3.75 eV, as in HSE06. That is also its band gap, to within 0.02 eV.", "The transition across r²SCAN+rVV10's least direct gap, at the zone-boundary point k = (1, 0, 0), is weak: its Kane energy 2|p|²/m is 0.57 eV, as a mean over polarisations. The first transition at that point whose mean Kane energy is 1 eV or more lies 0.92 eV higher.", "Some polarisation reaches 1 per μm at 3.75 eV, and at 4.06 eV all of them do, a spread of 0.31 eV. The first polarisation lies along b and the last at 31° from a, 90° apart.", "Up to 11 eV, the mean ε₂, smoothed by 0.1 eV, has 5 peaks, of which the lowest in energy and the most prominent are 1.7 at 4.1 eV, 9.4 at 4.7 eV, 2.2 at 5.3 eV and 1.8 at 7.3 eV.", "The remaining notes are on the crystal's structure and ground state.", "The crystal's relaxation moved far from the starting structure.", "Its volume ends 7% smaller and its cell's c ends 7% shorter than in the measured structure from which it began. The calculation leaves out thermal and zero-point expansion."]}, "run_times": {"this_property": ["HSE06 single point with band energies (70 atoms, 15 k-points, bands at 6 k-points): 70 s on 16 vCPUs (AMD EPYC).", "r²SCAN+rVV10 single point with independent-particle optics (70 atoms, 30 k-points, 269 bands, k·p interpolation between the k-points): 48 s on 16 vCPUs (AMD EPYC).", "r²SCAN+rVV10 single point with independent-particle optics (70 atoms, 30 k-points, 1 k-point for the optics, 95 empty bands): 48 s on 16 vCPUs (AMD EPYC).", "Together these used 44 vCPU-minutes."]}}